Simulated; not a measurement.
{"formula": "C2H11N2O4P", "space_group": "P2_1/c", "property": "effective masses", "method": {"name": "r²SCAN+rVV10 without spin–orbit coupling or phonons, as the bare bands' conductivity masses, averaged over each edge's carriers at 300 K", "program": "The DFT code and BoltzTraP2 26.3.1"}, "notes": ["A carrier's mass is the harmonic mean over directions.", "The distance to the next band is the least at one k-point, among the states within 0.1 eV of the edge.", "A density-of-states mass gives the effective density of states at 300 K, and can lie under the conductivity mass where a band isn't parabolic.", "Values are capped at 50 mₑ. A heavier mass is only rough, and the interpolation's noise can make it far too light.", "Coordinates of k are in the reciprocal axes of the conventional cell.", "The remaining notes are on the crystal's structure and ground state.", "In a crystal of molecules, the gap in r²SCAN+rVV10 was typically 35 to 45% narrower than by G₀W₀ in our tests."], "caution": "Some of these results are doubtful; see the notes after them.", "structure": {"cell": {"a": 7.426, "b": 11.762, "c": 7.873, "beta": 109.96}, "sites": [["C", "4e", 0.0341, 0.0679, 0.2065], ["C", "4e", 0.0401, 0.6626, 0.2046], ["H", "4e", 0.0047, 0.1504, 0.4414], ["H", "4e", 0.0149, 0.2448, 0.2709], ["H", "4e", 0.0287, 0.0133, 0.7762], ["H", "4e", 0.0074, 0.5849, 0.438], ["H", "4e", 0.2929, 0.0468, 0.4226], ["H", "4e", 0.2928, 0.5084, 0.7247], ["H", "4e", 0.2989, 0.6589, 0.4218], ["H", "4e", 0.3028, 0.1347, 0.2522], ["H", "4e", 0.3053, 0.7364, 0.2397], ["H", "4e", 0.3051, 0.5908, 0.2343], ["H", "4e", 0.3361, 0.1799, 0.9971], ["P", "4e", 0.4135, 0.131, 0.7573], ["O", "4e", 0.3248, 0.1138, 0.9134], ["O", "4e", 0.3293, 0.2391, 0.6533], ["O", "4e", 0.3559, 0.0243, 0.6416], ["O", "4e", 0.3672, 0.6412, 0.6552], ["N", "4e", 0.2446, 0.0598, 0.2816], ["N", "4e", 0.2517, 0.663, 0.2808]], "relaxed_in": "r²SCAN+rVV10", "starting_structure": "a measured one from the Crystallography Open Database"}, "values": {"electron_mass_mₑ": 1.4, "electron_masses_by_direction_mₑ": {"along c": 0.9, "along b": 1.2, "normal to the bc plane": 3.9}, "electron_density_of_states_mass_mₑ": 1.8, "effective_density_of_conduction_states_at_300_K_per_cm3": 5.9e+19, "conduction_bottom_at": "Γ", "distance_to_the_next_conduction_band_eV": 0.23, "hole_mass_mₑ": 48, "hole_masses_by_direction_mₑ": {"at 2° from [10−1]": 40, "at 6° from [101]": "over 50", "along b": "over 50"}, "hole_density_of_states_mass_mₑ": 19, "effective_density_of_valence_states_at_300_K_per_cm3": 2.1e+21, "valence_top_at": "near k = (0.39, 0, −0.08)", "distance_to_the_next_valence_band_eV": 0.0}, "ground_state": {"method": "r²SCAN+rVV10", "program": "dft", "energy_above_hull_meV_per_atom": 61, "magnetic_order": "none"}, "notes_on_the_results": {"notes": ["Holes, whose edge lies at a point near k = (0.39, 0, −0.08): 40.2 mₑ at 2° from [10−1], 51 at 6° from [101] and 56 along b, with a harmonic mean of 48.2. Their density-of-states mass, with all bands and valleys, is 19.1 mₑ. At the edge's own wavevector, the next band lies 0.05 eV lower. Among the states within 0.1 eV of the edge, that vertical distance falls to zero."], "on_the_method": {"known_error": "We have no test on crystals of molecules or on bands as narrow as its holes', whose masses depend strongly on the functional, and whose real carriers often hop as small polarons."}}, "run_times": {"this_property": ["r²SCAN+rVV10 single point with band energies, 7 runs (80 atoms, 20 k-points): from 13 s (bands at 2 k-points) to 2.0 min (bands at 320 k-points) on 16 vCPUs (Intel Xeon), summing to 7.1 min.", "BoltzTraP2, band interpolation and Boltzmann transport (80 atoms, 11 bands, 578 irreducible k-points): 14 s on 4 vCPUs (Intel Xeon).", "Together these used 1.9 vCPU-hours."]}}